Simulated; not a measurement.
{"formula": "MgPdPt3", "space_group": "P2_1/m", "property": "optical response and colour of a metal", "method": {"name": "r²SCAN", "program": "dft", "known_error": "In our tests on 21 metals, its reflectance near 633 nm missed the measured one by 4 percentage points in the median, but by 19 to 28 in copper, TiN and AuAl₂, and in an earlier test by 38 in VN."}, "notes": ["The spectrum is that of independent particles, without local fields or spin–orbit coupling. The free electrons' damping isn't calculated, but taken as 0.1 eV. The transitions between bands are smeared by 0.1 eV, and their lifetimes, which would smooth peaks and dips, are left out.", "A reflectance is a flat surface's at normal incidence, and the colour is that of its mirror reflection in daylight. They and ε are means over polarisations. The film is free-standing and has that mean ε, and the sunlight is AM1.5G. The sphere is far smaller than the wavelength, and a value for a range is a mean over photon energy.", "The lowest plasmon is taken as the first energy at which ε₁ rises through zero with an ε₂ under 2, or under 5 if that zero is sharp. The strongest peak of energy loss can lie far higher. Over 8 eV ε₁ often grazes zero, so the plasmon can be many eV wide, and another zero could have counted. Its energy hasn't been tested against measurement."], "values": {"unscreened_plasma_energy_of_free_electrons_eV": 2.92, "least_unscreened_plasma_energy_over_polarisations_eV": 2.71, "polarisation_of_plasmon_and_onset": "in the direction in which the crystal conducts best", "lowest_plasmon_eV": 22.8, "interband_onset_eV": null, "reflectance_percent": {"450 nm": 63, "550 nm": 65, "633 nm": 66, "650 nm": 65}, "permittivity_at_633_nm": {"ε1": -8.3, "ε2": 32}, "interband_ε2": {"0.5 eV": 80, "0.75 eV": 58, "1 eV": 44, "1.25 eV": 44, "1.5 eV": 42, "2 eV": 31, "3 eV": 14, "5 eV": 5.2}, "plasmonic_quality_−ε1/ε2_at_633_nm": 0.26, "colour_CIELAB": {"L*": 84, "a*": 0, "b*": 2, "C*": 2}, "sunlight_absorbed_by_an_opaque_piece_percent": 35, "daylight_through_a_10_nm_film_percent": 16, "width_of_hyperbolic_range_eV": 0.0, "absorption_of_a_small_sphere_in_water_um2_per_um3": {"400 to 700 nm": 12, "700 to 1350 nm": 3.4}, "mean_interband_ε2_from_800_to_2500_nm": 51}, "structure": {"cell": {"a": 6.178, "b": 3.961, "c": 6.244, "beta": 90.65}, "sites": [["Mg", "2e", 0.2464, 0.25, 0.25], ["Pd", "2e", 0.0527, 0.25, 0.8533], ["Pt", "2e", 0.4484, 0.25, 0.6463], ["Pt", "2e", 0.643, 0.25, 0.0546], ["Pt", "2e", 0.8537, 0.25, 0.4494]], "relaxed_in": "r²SCAN", "starting_structure": "a calculated one from the Alexandria database"}, "ground_state": {"method": "r²SCAN", "program": "dft", "energy_above_hull_meV_per_atom": 71, "magnetic_order": "none"}, "notes_on_the_results": {"notes": ["The free electrons' plasma energy is 2.92 eV (3.1 at 33° from c, 3.0 at 34° from a and 2.7 along b). The plasmon is given for light polarised in the direction in which the crystal conducts best. That polarisation's ε₁ first rises through zero at 0.94 eV, but with an ε₂ of 45 that is too damped to count as a plasmon. The lowest zero that is sharp, or has little loss, is the plasmon at 22.80 eV.", "For light polarised in the direction in which the crystal conducts best, the ε₂ of the transitions between bands is already over 1 at 0.3 eV, the lowest energy that is looked at, so no onset is given. A clear window, in which it stays under 1 just above the plasmon, is looked for only where the plasmon lies under 5 eV.", "At 633 nm, depending on the polarisation, the reflectance runs from 62 to 69%, a contrast of 7 points.", "The absorption of a small sphere of it in water has no strong, clear peak between 0.5 and 5 eV, but rises to 94 μm² per μm³ by 5 eV. The sphere's plasmon needs ε₁ near −3.5 and a small ε₂.", "From 5.74 eV to 6.47 eV, ε₁ is negative for one polarisation and positive for another, and that is the widest of several such stretches. But to count as hyperbolic it has to be larger in size than ε₂ in both, and no such range is 0.05 eV wide. Within that stretch it comes nearest at 5.85 eV, where ε is −0.40 + 4.4i at 45° from a and 0.40 + 4.0i along b."]}, "run_times": {"this_property": ["r²SCAN single point with independent-particle optics (10 atoms, 400 k-points, 200-point k-mesh for the optics, 171 bands, k·p interpolation between the k-points): 39 s on 16 vCPUs (AMD EPYC)."]}}